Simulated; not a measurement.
{"formula": "CaSc2O4", "space_group": "Cmcm", "property": "point defect", "of": {"defect": "interstitial Sc"}, "method": {"name": "DD-RSH-CAM supercell at one k-point, with the atoms held where r²SCAN left them after a search in PBEsol, and corrected for its size", "program": "VASP 6.6.1, with our DFT code for the band gap and the permittivities, and pydefect 0.10.1 for the correction"}, "notes": ["Charges from +3 to +1 were calculated, in a supercell of 98 atoms whose images lie 10.3 Å apart. There, at one mean-value k-point, away from Γ, VASP relaxed six defect structures with PBEsol, and then, with r²SCAN, the best at each charge that the defect held. A relaxation stops, often at its first step in the second functional, once it is predicted to gain under 4 meV more in the first or 8 meV in the second, and that gain is counted. One that runs out of steps may have up to 50 meV left. The size correction (after Kumagai and Oba) uses a static permittivity of 18 to 23 by axis.", "Where Sc has a partly filled d or f shell, its levels are less sure, since its structures and spins come from semilocal functionals, and a hybrid too can misplace such a shell.", "Each charge's spin was chosen at a k-point that splits degenerate levels, and in PBEsol unless another came close there, so a higher one may be the true one. Only its likeliest places were calculated, so a lower one may have been missed. Only the nearest neighbours are listed, so longer bonds may be left out.", "In our tests on nine oxides of Zn, Cd or main-group metals, DD-RSH-CAM's gap was always wider than the measured one, by 0.7 eV on average. So this gap may be too wide, and levels may lie nearer one edge or both than is given.", "The remaining notes are on the crystal's structure and ground state.", "The gap in r²SCAN is typically 20 to 30% too narrow, by our tests."], "caution": "Some of these results are doubtful; see the notes after them.", "structure": {"cell": {"a": 3.111, "b": 10.277, "c": 10.363}, "sites": [["Ca", "4c", 0, 0.1121, 0.25], ["Sc", "8f", 0, 0.3663, 0.0724], ["O", "4a", 0, 0, 0], ["O", "4c", 0, 0.4505, 0.25], ["O", "8f", 0, 0.2657, 0.61]], "relaxed_in": "r²SCAN", "starting_structure": "a calculated one from the Alexandria database"}, "values": {"host_band_gap_eV": 5.91, "stable_charges": null, "transition_levels": [{"charges": "+3/+2", "above_valence_band_eV": 5.42, "below_conduction_band_eV": 0.49}, {"charges": "+2/+1", "above_valence_band_eV": null, "below_conduction_band_eV": null}, {"charges": "+1/0", "above_valence_band_eV": null, "below_conduction_band_eV": null}]}, "ground_state": {"method": "r²SCAN", "program": "our DFT code", "energy_above_hull_meV_per_atom": 16, "magnetic_order": "none"}, "notes_on_the_results": {"notes": ["VASP then ran DD-RSH-CAM on two of the defect's structures and on the perfect cell, with the atoms held. Those are the states that were stable in r²SCAN or might become so, with any other spin that lay lowest in PBEsol but that neither of the two could hold, and the hybrid hasn't tested any other charge. The valence-band top is the perfect cell's highest level, moved by r²SCAN's step from its k-point to the true top, and the gap of 5.9 eV is DD-RSH-CAM's by our DFT code. DD-RSH-CAM's share of exact exchange falls from 100% at short range to 24% at long range, which is the inverse of the crystal's electronic permittivity, and is half way between at 0.3 Å.", "As the Fermi level rises through the gap, the defect's charge seems to go from +3 to +2, then +1, then 0. (+3/+2) lies 5.42 eV above the valence-band top and 0.49 eV below the conduction-band bottom. (+2/+1) isn't settled: at a charge of +1, a further electron may well be held like the one before it, but this method can't show by how much. (+1/0) isn't settled: at a charge of +1, a further electron may well be held like the one before it, but this method can't show by how much. It isn't known whether the defect can turn negative.", "Counting from the valence-band top, the study from r²SCAN's energies, in HSE06's gap of 4.5 eV, has (+3/+2) at 4.02 eV; (+2/+1) not settled; (+1/0) not settled. That puts (+3/+2) 0.46 eV below HSE06's conduction-band bottom. That study's energy at a charge of +2 isn't plain r²SCAN's, whose self-interaction tends to spread a carrier. The trapped electron's energy is taken from its orbital, as calculated in the same structure without that carrier. Not all of that study's levels are settled.", "At a charge of +3, it has 4 O at 1.89 to 1.92 Å. At a charge of +2, with one unpaired electron and 51% of the atoms' spin on two Sc, it has 4 O at 1.89 to 1.92 Å.", "With self-interaction taken out, the study in r²SCAN traps an electron 0.46 eV from the conduction-band bottom, at a charge of +2. Methods can differ by half an eV or more on such a carrier, even on one structure.", "The remaining notes are on the crystal's structure and ground state.", "The crystal lies 16 meV per atom above another structure of this formula, a measured one (COD 1528585) in space group Pnma."], "on_the_method": {"known_error": "This sort of defect wasn't checked systematically, but donors' levels deeper than 0.1 eV were 0.4 eV from measured ones on average, and anion vacancies' 0.2 eV."}}, "run_times": {"this_property": ["Our DFT code, r²SCAN DFPT permittivity and Born charges with their ground state (14 atoms, 80 k-points, further k-points of its own for the field's response): 12 s on 16 vCPUs (AMD EPYC).", "Our DFT code, RPA@r²SCAN dielectric matrix at one q-point with its ground state (14 atoms, 5 k-points, 691 empty bands, 150 eV screening cutoff): 11 s on 16 vCPUs (AMD EPYC).", "Our DFT code, DD-RSH-CAM single point (14 atoms, 48 k-points): 46 s on 16 vCPUs (AMD EPYC).", "Our DFT code, r²SCAN single point (14 atoms, 80 k-points): 13 s on 4 vCPUs (AMD EPYC).", "Our DFT code, HSE06 single point (14 atoms, 48 k-points): 42 s on 16 vCPUs (AMD EPYC).", "Our DFT code, r²SCAN single point with band energies (14 atoms, 108 k-points, bands at 4 k-points): 12 s on 4 vCPUs (AMD EPYC).", "Our DFT code, r²SCAN DFPT Γ-point phonons, permittivity and Born charges with their ground state (14 atoms, 80 k-points, further k-points of its own for the field's response): 26 s on 16 vCPUs (AMD EPYC).", "pydefect, finite-size charge corrections, 15 runs: 2 to 4 s each on 4 vCPUs (AMD EPYC), summing to 44 s.", "Its runs, timed or not, include those on the perfect crystal, and the semilocal search for the defect's structures."]}}